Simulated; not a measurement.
{"formula": "ZnWO4", "space_group": "P2/c", "property": "relaxed structure and ground state", "method": {"name": "rev-vdW-DF2", "program": "VASP 6.6.1", "in_general": "The crystal is relaxed with density functional theory in VASP, a plane-wave PAW code, using rev-vdW-DF2, a nonlocal van der Waals functional, with spin. DFT starts from a learned potential's guess (PET-MAD or PET-OMat) where that lies near the starting structure, and from the starting structure too where the guess goes far. A few collinear magnetic orders are tried wherever a moment survives, and the relaxation keeps the starting symmetry unless such an order lowers it. All this is at 0 K, for perfectly ordered crystals, without zero-point energy, spin–orbit coupling or a Hubbard U. VASP gives the energies, forces and stresses, and our own optimiser moves the atoms and the cell, with the stress corrected for the finite cutoff."}, "values": {"volume_Å3_per_atom": 11.12, "density_g_per_cm3": 7.79, "formation_energy_eV_per_atom": -2.078, "band_gap_eV": 2.85, "least_direct_gap_eV": 2.87, "magnetic_order": "none"}, "structure": {"cell": {"a": 4.692, "b": 5.758, "c": 4.941, "beta": 90.61}, "sites": [["Zn", "2e", 0, 0.1797, 0.25], ["W", "2f", 0.5, 0.6815, 0.25], ["O", "4g", 0.2435, 0.124, 0.597], ["O", "4g", 0.283, 0.3947, 0.0642]], "relaxed_in": "rev-vdW-DF2", "starting_structure": "a measured one from the Crystallography Open Database", "before_relaxation": {"space_group": "P2/c", "cell": {"a": 4.699, "b": 5.729, "c": 4.937, "beta": 90.61}, "sites": [["Zn", "2e", 0, 0.184, 0.25], ["W", "2f", 0.5, 0.6826, 0.25], ["O", "4g", 0.2435, 0.1223, 0.6004], ["O", "4g", 0.2831, 0.3949, 0.0637]]}}, "measured": ["Measured at 293 K: a = 4.699 Å, b = 5.729 Å, c = 4.937 Å and β = 90.61° (Acta Chemica Scandinavica, 1999; COD 1520641). The relaxed volume is 0.4% larger. In the measured cell, the relaxed fractional coordinates put every atom within 0.03 Å of its measured place."], "notes_on_the_results": {"notes": ["Relaxed ZnWO₄: space group P2/c, 12 atoms in the primitive cell, 11.12 Å³ per atom, 7.79 g/cm³", "Neighbours: Zn has 6 O (2 at 2.04, 2 at 2.08 and 2 at 2.23 Å) [ZnO₆ octahedron, angles 76 to 105°]. W has 6 O (2 at 1.80, 2 at 1.92 and 2 at 2.14 Å) [WO₆ octahedron, uneven bonds, angles 74 to 103°]. O1 has 1 W at 1.80 Å and 2 Zn at 2.08 and 2.23 Å. O2 has 2 W at 1.92 and 2.14 Å and 1 Zn at 2.04 Å. The shortest Zn–Zn distance is 3.22 Å, W–W 3.24 Å and Zn–W 3.48 Å.", "Formation energy: −2.078 eV per atom, from hcp Zn (space group P6_3/mmc), bcc W (space group Im-3m) and O₂ molecules.", "Magnetism: no moments survive from a start with parallel spins.", "Band gap (rev-vdW-DF2): 2.85 eV, indirect, from a point near k = (0, 0.18, 0.28) to the zone-boundary point k = (0, 0.5, 0). The least direct gap is 2.87 eV, at the zone-boundary point k = (0, 0.5, 0). Here k is in the reciprocal axes of the conventional cell."]}, "run_times": {"this_calculation": ["VASP, rev-vdW-DF2 single point, 2 runs (12 atoms): 2.5 min (144 k-points) and 3.8 min (36 k-points, spin-polarised, light settings) on 16 vCPUs (AMD EPYC).", "The learned potential PET-OMat, finite-difference Hessian to precondition DFT's relaxation (12 atoms): 14 s on 4 vCPUs (AMD EPYC).", "VASP, rev-vdW-DF2 relaxation (12 atoms, 36 k-points, 4 steps): 3.8 min on 16 vCPUs (AMD EPYC).", "VASP, rev-vdW-DF2 single point with band energies (12 atoms, 72 k-points, bands at 205 k-points): 3.1 min on 16 vCPUs (AMD EPYC).", "Together these used 3.5 vCPU-hours."]}}